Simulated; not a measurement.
{"formula": "Ba2Se", "space_group": "P-3m1", "property": "plasma frequency and Fermi velocity", "method": {"name": "r²SCAN+rVV10", "program": "The DFT code and BoltzTraP2 26.3.1", "known_error": "In our tests on 28 metals, its plasma frequencies missed the measured ones by 13% in the median and were mostly too high, most of all in the magnets Fe and FeSn, at 1.7 and 2.6 times the measured."}, "notes": ["BoltzTraP2 interpolated the bands from 415 irreducible k-points. The sums over the Fermi surface are at 300 K, without spin–orbit coupling. The plasma frequency is Drude's, unscreened. All electrons are taken to have one mean free path λ, which isn't calculated. Correlations that make electrons heavier are left out.", "These are the figures of the magnetic order that is given, and can change much with that order.", "The remaining notes are on the crystal's structure and ground state.", "r²SCAN+rVV10 can give a metal moments that are too large, or that the real one lacks, and can choose the wrong order."], "caution": "The crystal's structure or ground state is in some doubt; see the notes after the results.", "values": {"plasma_frequency_eV": 1.14, "rms_fermi_velocity_1e5_m_per_s": 1.89, "resistivity_times_mean_free_path_1e-16_ohm_m2": 76.0, "lowest_plasma_frequency_eV": 0.93, "highest_plasma_frequency_eV": 1.23, "resistivity_times_mean_free_path_along_best_axis_1e-16_ohm_m2": 66.0, "resistivity_times_mean_free_path_along_worst_axis_1e-16_ohm_m2": 109, "spin_polarisation_of_current_percent": 48}, "structure": {"cell": {"a": 4.624, "c": 7.82}, "sites": [["Ba", "2d", "1/3", "2/3", 0.2448], ["Se", "1a", 0, 0, 0]], "relaxed_in": "r²SCAN+rVV10", "starting_structure": "a calculated one from the Alexandria database"}, "ground_state": {"method": "r²SCAN+rVV10", "program": "dft", "energy_above_hull_meV_per_atom": 85, "magnetic_order": "ferrimagnetic"}, "notes_on_the_results": {"notes": ["The plasma frequency is 1.23 eV in the ab plane and 0.93 along c, with a root mean square of 1.14.", "The resistivity times λ is 66.0 × 10⁻¹⁶ Ω m² in the ab plane and 109 along c, with a harmonic mean of 76.0.", "The mean plasma frequency is 0.98 eV for the majority spin and 0.58 eV for the minority spin, which add in squares. In these sums the two spins have 0.44 and 0.22 states per eV and atom, with root-mean-square velocities of 2.00 and 1.66 × 10⁵ m/s. With one relaxation time, the current's spin polarisation is 48%, in favour of the majority spin.", "The remaining notes are on the crystal's structure and ground state.", "In its magnetic order, a distortion shifts atoms by up to 0.03 Å, which is averaged out in the structure that is given."]}, "run_times": {"this_property": ["r²SCAN+rVV10 single point with band energies, 5 runs (3 atoms, 1,944 k-points, spin-polarised): from 17 s (bands at 320 k-points) to 90 s (bands at 173 k-points) on 16 vCPUs, summing to 3.8 min.", "BoltzTraP2, band interpolation and Boltzmann transport, 3 runs (3 atoms, 4 bands): from 3 s (72 irreducible k-points) to 3 s (415 irreducible k-points) on 4 vCPUs (AMD EPYC), summing to 9 s.", "Together these used 61 vCPU-minutes."]}}